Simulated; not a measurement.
{"formula": "CaCoSi3", "space_group": "I4mm", "property": "optical response and colour of a metal", "method": {"name": "r²SCAN", "program": "dft", "known_error": "In our tests on 21 metals, its reflectance near 633 nm missed the measured one by 4 percentage points in the median, but by 19 to 28 in copper, TiN and AuAl₂, and in an earlier test by 38 in VN."}, "notes": ["The spectrum is that of independent particles, without local fields or spin–orbit coupling. The free electrons' damping isn't calculated, but taken as 0.1 eV. The transitions between bands are smeared by 0.1 eV, and their lifetimes, which would smooth peaks and dips, are left out.", "A reflectance is a flat surface's at normal incidence, and the colour is that of its mirror reflection in daylight. They and ε are means over polarisations. The film is free-standing and has that mean ε, and the sunlight is AM1.5G. The sphere is far smaller than the wavelength, and a value for a range is a mean over photon energy. The dip is the lowest clear local minimum from 390 to 750 nm, and its place is only rough.", "The lowest plasmon is taken as the first energy at which ε₁ rises through zero with an ε₂ under 2, or under 5 if that zero is sharp. The strongest peak of energy loss can lie far higher. Over 8 eV ε₁ often grazes zero, so the plasmon can be many eV wide, and another zero could have counted. Its energy hasn't been tested against measurement.", "The remaining notes are on the crystal's structure and ground state.", "r²SCAN puts the magnetic metals Cr, Fe and Co too low in energy beside many of their compounds, so one that has been made can seem unstable, most of all where that element is among its competing phases."], "structure": {"cell": {"a": 4.021, "c": 9.707}, "sites": [["Ca", "2a", 0, 0, 0], ["Co", "2a", 0, 0, 0.3498], ["Si", "2a", 0, 0, 0.5797], ["Si", "4b", 0, 0.5, 0.2474]], "relaxed_in": "r²SCAN", "starting_structure": "a calculated one from the Open Quantum Materials Database"}, "values": {"unscreened_plasma_energy_of_free_electrons_eV": 4.02, "least_unscreened_plasma_energy_over_polarisations_eV": 3.75, "polarisation_of_plasmon_and_onset": "along c", "lowest_plasmon_eV": 17.2, "interband_onset_eV": null, "reflectance_percent": {"450 nm": 51, "550 nm": 51, "633 nm": 54, "650 nm": 55}, "permittivity_at_633_nm": {"ε1": -0.5, "ε2": 19}, "dip_in_reflectance": {"wavelength_nm": 400, "reflectance_percent": 46}, "interband_ε2": {"0.5 eV": 70, "0.75 eV": 43, "1 eV": 31, "1.25 eV": 40, "1.5 eV": 26, "2 eV": 19, "3 eV": 14, "5 eV": 11}, "plasmonic_quality_−ε1/ε2_at_633_nm": 0.03, "colour_CIELAB": {"L*": 77, "a*": 2, "b*": 2, "C*": 2}, "sunlight_absorbed_by_an_opaque_piece_percent": 42, "daylight_through_a_10_nm_film_percent": 25, "width_of_hyperbolic_range_eV": 0.0, "absorption_of_a_small_sphere_in_water_um2_per_um3": {"400 to 700 nm": 15, "700 to 1350 nm": 5.3}, "mean_interband_ε2_from_800_to_2500_nm": 40}, "ground_state": {"method": "r²SCAN", "program": "dft", "energy_above_hull_meV_per_atom": 66, "magnetic_order": "none"}, "notes_on_the_results": {"notes": ["The free electrons' plasma energy is 4.02 eV (3.8 across c and 4.5 along c). The plasmon is given for light polarised along c, where the crystal conducts best. That polarisation's ε₁ first rises through zero at 1.48 eV, but with an ε₂ of 12 that is too damped to count as a plasmon. The lowest zero that is sharp, or has little loss, is the plasmon at 17.20 eV.", "Up to 8 eV, the mean ε₂ of the transitions between bands has local peaks of 72 at 0.4 eV and 12 at 5.2 eV. For light polarised along c, the ε₂ of the transitions between bands is already over 1 at 0.3 eV, the lowest energy that is looked at, so no onset is given. A clear window, in which it stays under 1 just above the plasmon, is looked for only where the plasmon lies under 5 eV.", "At 633 nm, by axis, ε is −3.8 + 19i across c and 6.0 + 18i along c. Depending on the polarisation, it reflects 57% across c and 48% along c, a contrast of 9 points.", "The absorption of a small sphere of it in water has no strong, clear peak between 0.5 and 5 eV, but rises to 46 μm² per μm³ by 5 eV. The sphere's plasmon needs ε₁ near −3.5 and a small ε₂.", "From 1.49 eV to 2.83 eV, ε₁ is negative for one polarisation and positive for another, and that is the widest of several such stretches. But to count as hyperbolic it has to be larger in size than ε₂ in both, and no such range is 0.05 eV wide. Within that stretch it comes nearest at 1.72 eV, where ε is −8.6 + 24i across c and 7.4 + 14i along c."]}, "run_times": {"this_property": ["r²SCAN single point with independent-particle optics (5 atoms, 864 k-points, 56 bands, k·p interpolation between the k-points): 40 s on 4 vCPUs (AMD EPYC)."]}}